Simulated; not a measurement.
{"formula": "Sr3Ag", "space_group": "Pnma", "property": "electric field gradients and quadrupole couplings", "method": {"name": "r²SCAN", "program": "dft", "known_error": "In our tests on 74 crystals, none a known magnet or with a U, 83 quadrupole couplings lay typically 10% from the measured ones, but small ones can be far off, and in four salts with nearly degenerate d orbitals Fe's Mössbauer splittings were mostly 1.6 to 3 times too large."}, "notes": ["The gradients are those of the magnetic state, whose order, uneven filling of the orbitals or slight distortion can give a site a gradient or an asymmetry that the structure's symmetry forbids. An NQR line leaves out the hyperfine field of that order, which would split it."], "caution": "Some of these results are doubtful; see the notes after them.", "values": {"sites": null}, "structure": {"cell": {"a": 8.416, "b": 11.013, "c": 7.422}, "sites": [["Sr", "4c", 0.0381, 0.25, 0.148], ["Sr", "8d", 0.1748, 0.0668, 0.6651], ["Ag", "4c", 0.3785, 0.25, 0.9467]], "relaxed_in": "r²SCAN", "starting_structure": "a calculated one from the Alexandria database"}, "ground_state": {"method": "r²SCAN", "program": "dft", "energy_above_hull_meV_per_atom": 0, "magnetic_order": "ferromagnetic", "kind_of_order_is_decided_in_this_method": false}, "notes_on_the_results": {"notes": ["The gradients are for atoms at rest. Vzz is the tensor's principal value of largest size, in 10²¹ V/m², and η its asymmetry. C_Q is the size of eQVzz/h, for ⁸⁷Sr, which has spin 9/2 and Q = +305 mb (Stone, IAEA, INDC(NDS)-0833, 2021). A site's number counts its element's sites in the structure's order. None is given as a value, since a gradient at Sr didn't settle.", "At Sr1, Vzz = −3.16 at 18° to its shortest bond (to Ag) and η = 0.42, so ⁸⁷Sr has C_Q = 23.3 MHz and its highest NQR line at 3.83 MHz. A coarser mesh of k-points changes it by 22%.", "The gradient at Sr2 didn't settle, since its Vzz of about +1.96 changes by 0.58 on a coarser mesh of k-points.", "Vzz at other sites: Ag +4.17.", "At another element's site that isn't called unsure, a coarser mesh of k-points may change the gradient by up to a quarter, or by 0.04 × 10²¹ V/m² where it is small.", "The remaining notes are on the crystal's structure and ground state.", "The magnetic order is undecided, since the lowest states are too close to rank with confidence. DFT often gives a metal weak moments that the real one lacks, so this one's may not be real."]}, "run_times": {"this_property": ["r²SCAN single point with electric field gradients, 2 runs (16 atoms, spin-polarised): 6.0 min (300 k-points) and 12 min (144 k-points) on 16 vCPUs (AMD EPYC)."]}}